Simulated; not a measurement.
{"property": "hyperfine couplings of a paramagnetic defect, as ESR and ENDOR would see them", "host": "α-quartz SiO₂", "formula": "SiO2", "defect": "P on a site of Si next to Sn on a site of Si", "symbol": "P_Si–Sn_Si", "charge": 0, "spin_S": "1/2", "method": "Every coupling is calculated by DFT, and not measured, in the plane-wave PAW program VASP 6.6.1 (a patched build), with the tensors as in Szász, Hornos, Marsman and Gali (Phys. Rev. B 88, 075202). Each is under its method's name: the screened hybrid HSE06; DD-PBE0, an unscreened hybrid with a share of 1/ε∞ = 0.417 of exact exchange (with ε∞ from r²SCAN in our DFT code); the meta-GGA r²SCAN; or the GGA PBEsol. With less exact exchange a trapped carrier tends to spread further. The cell has 144 sites, on r²SCAN's lattice from our DFT code, with the Γ point alone, a cutoff of 400 eV and the PAW files O, P_GW, Si_GW and Sn_d_GW. The starting structure and the spin came from an earlier search over sites, shapes and spins, in r²SCAN and HSE06 in our DFT code. HSE06 relaxed it at that spin, aiming at forces under 0.05 eV/Å. Each method was then made self-consistent at that one structure and spin, from HSE06's orbitals. The contact term includes VASP's perturbative term for the core's polarisation at O, which VASP finds with a GGA's potential in every method. It leaves out the frozen core's polarisation at P, Si and Sn. The calculation is scalar-relativistic, with no spin–orbit coupling, and so has no g shift and no orbital term. It has no vibrations either. Nuclear spins, moments and abundances are from EasySpin's table, after Stone (IAEA INDC(NDS)-0658 and 0650).", "lab_check": "For nuclei other than transition-metal guests' own, the method passed its check against 73 measured couplings of 45 centres: HSE06's median error in a coupling's size was 7%, with 65 within 30%. DD-PBE0's was 7%, r²SCAN's 10% and PBEsol's 19%. HSE06's median error in 16 measured quadrupole couplings' sizes was 8%, and 58 of 71 centres had the point group of their source's model. Signs weren't checked, and many of the measured values were read from abstracts or from others' tables. Another 8 measured centres have no finished calculation.", "known_error": "In tests in HSE06 on a few centres, the largest coupling of the atom with the most spin changed by up to 7% in a cell twice as large (5 centres, in SiC, AlN, Si₃N₄ and HfO₂), by up to 3% with a higher cutoff and finer grids (9 centres), and by under 1% when relaxed further (10). In the first two of those tests, weaker couplings changed by up to 11% and 6%. All of those were at the Γ point. For five more centres in smaller cells of InGaZnO₄, In₂O₃ and ZnO, three of them at a mean-value point, the higher cutoff and finer grids changed none by over 4%. In narrower gaps the spin reaches further, and the errors are larger: for Se⁺ in Si, in PBEsol, 512 sites on a mesh changed the nearest Si's coupling by about 20%, and a weaker one by over a factor of two. Each PAW file was tested on a few small radicals or free ions, against all-electron X2C in PySCF in the same functional, with the coupling's operator by our own code. Each isotope below has VASP's error in a for the worst test with s-like spin, and for the worst with pure p or d spin, whose a comes from polarisation alone, where there was such a test. Those errors are percentages of the all-electron HSE06 value, and a positive one lies on the side away from zero. With p or d spin, much of r²SCAN's and PBEsol's difference from HSE06 in a is this error in the core's treatment, so b and the atoms' spins compare the functionals more fairly. The field gradients weren't tested in that way. Quadrupole couplings of B, Zn, Ga, Ge and In may be somewhat off. Searching 61 defects again, with three times the random moves, found a lower state at 7 of their 183 stable charges (4%).", "definitions": "Couplings are for H = S·A·I, with the state's whole spin S, and include the sign of the isotope's magnetic moment. The isotropic part a is the contact term. The axial part b is half of the dipolar principal value of largest size, so an axial tensor has a + 2b along its axis and a − b across it. At g = 2, 28.0 MHz splits a line by 1 mT. Vzz is the electric field gradient's principal value of largest size, and η is |Vxx − Vyy|/|Vzz|. In the methods other than HSE06, b and Vzz are from the principal values whose axes lie nearest to HSE06's. An atom's spin is the net spin, in electrons, of all the space that is nearer to it than to any other atom, so a vacancy's is shared among its neighbours. The parts by angular momentum are those within its PAW sphere, which misses much of a diffuse orbital and can take in some of a neighbour's. Places are in Å from the defect's middle. They and the axes are in the Cartesian frame of the primitive cell below. A small v is a vacancy.", "structure_in_HSE06": {"in_words": "One Sn lies 0.31 Å from a 4-fold site of Si, with 4 O at 1.96 to 2.17 Å. One P lies 0.32 Å from a 4-fold site of Si, with 4 O at 1.49 to 1.55 Å. Those two atoms are 3.19 Å apart.", "atoms_as_element_x_y_z_spin": ["Sn 0.64 -0.97 1.09 0.48", "P -0.64 0.97 -1.09 0.01", "O 0.62 0.64 -0.36 0.14", "O -0.23 1.67 -2.40 0.01", "O -1.51 -0.23 -1.50 0.01", "O -1.59 1.88 -0.28 0.00", "O 2.54 -0.83 1.55 0.05", "O 0.76 -2.34 -0.32 0.03", "O -0.28 -2.11 2.48 0.18"]}, "spin_on_all_atoms_by_element": {"HSE06": {"O": 0.51, "P": 0.01, "Si": 0.01, "Sn": 0.48}, "DD-PBE0": {"O": 0.49, "P": 0.0, "Si": 0.01, "Sn": 0.49}, "r²SCAN": {"O": 0.51, "P": 0.01, "Si": 0.01, "Sn": 0.47}, "PBEsol": {"O": 0.54, "P": 0.01, "Si": 0.02, "Sn": 0.44}}, "isotopes": {"¹¹⁹Sn": {"I": "1/2", "γ/2π_MHz/T": -15.966, "natural_abundance_percent": 8.59, "tests_on_radicals": {"with s-like spin": {"all_electron_a_in_HSE06_MHz": -4108, "VASP's_error_percent": {"HSE06": -2, "r²SCAN": -3, "PBEsol": 4}}, "with pure p spin": {"all_electron_a_in_HSE06_MHz": -1134, "VASP's_error_percent": {"HSE06": -9, "r²SCAN": -22, "PBEsol": 8}}, "VASP's_error_in_b_in_HSE06_percent": 0}}, "³¹P": {"I": "1/2", "γ/2π_MHz/T": 17.251, "natural_abundance_percent": 100.0, "tests_on_radicals": {"with s-like spin": {"all_electron_a_in_HSE06_MHz": 1159, "VASP's_error_percent": {"HSE06": 2, "r²SCAN": -4, "PBEsol": 3}}, "with pure p spin": {"all_electron_a_in_HSE06_MHz": 131, "VASP's_error_percent": {"HSE06": 14, "r²SCAN": -21, "PBEsol": 31}}, "VASP's_error_in_b_in_HSE06_percent": -1}}, "¹⁷O": {"I": "5/2", "γ/2π_MHz/T": -5.774, "Q_barn": -0.0256, "natural_abundance_percent": 0.038, "tests_on_radicals": {"with s-like spin": {"all_electron_a_in_HSE06_MHz": -275, "VASP's_error_percent": {"HSE06": 3, "r²SCAN": 15, "PBEsol": 6}}, "with pure p spin": {"all_electron_a_in_HSE06_MHz": -58.8, "VASP's_error_percent": {"HSE06": 5, "r²SCAN": 69, "PBEsol": 19}}, "VASP's_error_in_b_in_HSE06_percent": 2}}, "²⁹Si": {"I": "1/2", "γ/2π_MHz/T": -8.465, "natural_abundance_percent": 4.6832, "tests_on_radicals": {"with s-like spin": {"all_electron_a_in_HSE06_MHz": -416, "VASP's_error_percent": {"HSE06": 1, "r²SCAN": -5, "PBEsol": 2}}, "with pure p spin": {"all_electron_a_in_HSE06_MHz": -145, "VASP's_error_percent": {"HSE06": 3, "r²SCAN": -15, "PBEsol": 8}}, "VASP's_error_in_b_in_HSE06_percent": -1}}}, "about_the_shells": "No symmetry was imposed on the runs. The approximate point group has those of the crystal's operations that keep the nearby atoms within 0.07 Å (0.2 Å in a flexible network, if its bonds match), and the main spins and their couplings within 15%, in HSE06 or on a mesh if one was run. Spins and tensors are averaged over it, since the supercell and its k-point often have less symmetry than the defect. Where they split like nuclei by more than that, the group found is too low. A shell is the nuclei of one element that lie about as far from the defect's middle and whose principal values match within about 5% of the largest, by symmetry or by chance. Its values are their mean, and its place, neighbours and axis are those of one of them. Only the defect's own atoms, those with the most spin and the most strongly coupled are given, and none that lies nearly as close to the defect's image in the next cell. The values are for one frozen structure, whose spin can be gathered on fewer atoms than ESR finds. A real centre that hops or tunnels between like distortions shows their average, and one on another of the host's sites may differ.", "approximate_point_group": "C1", "shells": [{"nucleus": "¹¹⁹Sn", "count": 1, "role": "the defect's own and the one with the most spin in HSE06", "place_Å": "0.64 -0.97 1.09", "neighbours": "4 O at 1.96 to 2.17 Å", "spin_on_each_atom": {"HSE06": 0.478, "DD-PBE0": 0.495, "r²SCAN": 0.471, "PBEsol": 0.438}, "spin_in_its_sphere_in_HSE06": {"s": 0.331, "p": 0.101, "d": 0.011, "f": 0.013}, "isotropic_a_MHz": {"HSE06": -16124, "DD-PBE0": -16271, "r²SCAN": -17019, "PBEsol": -15518}, "axial_b_MHz": {"HSE06": -213, "DD-PBE0": -233, "r²SCAN": -205, "PBEsol": -175}, "principal_values_in_HSE06_MHz": [-16549, -15937, -15885], "axis_of_b_in_HSE06": "-0.64 0.75 0.13"}, {"nucleus": "³¹P", "count": 1, "role": "the defect's own", "place_Å": "-0.64 0.97 -1.09", "from_the_nearest_atom_with_the_most_spin_Å": 3.19, "neighbours": "4 O at 1.49 to 1.55 Å", "spin_on_each_atom": {"HSE06": 0.005, "DD-PBE0": 0.004, "r²SCAN": 0.005, "PBEsol": 0.008}, "spin_in_its_sphere_in_HSE06": {"p": 0.001, "d": 0.002}, "isotropic_a_MHz": {"HSE06": -0.58, "DD-PBE0": -6.57, "r²SCAN": 2.27, "PBEsol": 8.76}, "axial_b_MHz": {"HSE06": 3.14, "DD-PBE0": 2.91, "r²SCAN": 3.29, "PBEsol": 3.51}, "principal_values_in_HSE06_MHz": [5.7, -4.28, -3.17], "axis_of_b_in_HSE06": "0.96 0.28 0.01"}, {"nucleus": "¹⁷O", "count": 1, "place_Å": "0.62 0.64 -0.36", "from_the_nearest_atom_with_the_most_spin_Å": 2.17, "neighbours": "1 P at 1.49 Å and 1 Sn at 2.17 Å", "spin_on_each_atom": {"HSE06": 0.137, "DD-PBE0": 0.137, "r²SCAN": 0.138, "PBEsol": 0.14}, "spin_in_its_sphere_in_HSE06": {"s": 0.016, "p": 0.093}, "isotropic_a_MHz": {"HSE06": -147, "DD-PBE0": -152, "r²SCAN": -150, "PBEsol": -140}, "core's_part_of_a_in_HSE06_MHz": 13.9, "axial_b_MHz": {"HSE06": -19.3, "DD-PBE0": -19.3, "r²SCAN": -19.6, "PBEsol": -19.0}, "principal_values_in_HSE06_MHz": [-185, -128, -128], "axis_of_b_in_HSE06": "-0.28 -0.58 0.76", "quadrupole_coupling_eQVzz/h_MHz": {"HSE06": -4.96, "DD-PBE0": -5.11, "r²SCAN": -4.8, "PBEsol": -4.6}, "η_in_HSE06": 0.59}, {"nucleus": "¹⁷O", "count": 1, "place_Å": "-0.28 -2.11 2.48", "from_the_nearest_atom_with_the_most_spin_Å": 2.02, "neighbours": "1 Si at 1.60 Å and 1 Sn at 2.02 Å", "spin_on_each_atom": {"HSE06": 0.183, "DD-PBE0": 0.18, "r²SCAN": 0.184, "PBEsol": 0.186}, "spin_in_its_sphere_in_HSE06": {"s": 0.011, "p": 0.153}, "isotropic_a_MHz": {"HSE06": -90.7, "DD-PBE0": -97.9, "r²SCAN": -96.8, "PBEsol": -81.4}, "core's_part_of_a_in_HSE06_MHz": 25.4, "axial_b_MHz": {"HSE06": -31.4, "DD-PBE0": -31.5, "r²SCAN": -31.5, "PBEsol": -30.3}, "principal_values_in_HSE06_MHz": [-154, -59.4, -59.1], "axis_of_b_in_HSE06": "0.21 0.79 -0.58", "quadrupole_coupling_eQVzz/h_MHz": {"HSE06": 4.07, "DD-PBE0": 4.08, "r²SCAN": 3.88, "PBEsol": 3.95}, "η_in_HSE06": 0.79}, {"nucleus": "¹⁷O", "count": 1, "place_Å": "2.54 -0.83 1.55", "from_the_nearest_atom_with_the_most_spin_Å": 1.96, "neighbours": "1 Si at 1.59 Å and 1 Sn at 1.96 Å", "spin_on_each_atom": {"HSE06": 0.054, "DD-PBE0": 0.05, "r²SCAN": 0.053, "PBEsol": 0.06}, "spin_in_its_sphere_in_HSE06": {"s": 0.007, "p": 0.04}, "isotropic_a_MHz": {"HSE06": -58.4, "DD-PBE0": -57.9, "r²SCAN": -58.8, "PBEsol": -59.7}, "core's_part_of_a_in_HSE06_MHz": 5.91, "axial_b_MHz": {"HSE06": -8.71, "DD-PBE0": -8.37, "r²SCAN": -8.71, "PBEsol": -9.14}, "principal_values_in_HSE06_MHz": [-75.8, -49.8, -49.6], "axis_of_b_in_HSE06": "0.98 -0.20 -0.05", "quadrupole_coupling_eQVzz/h_MHz": {"HSE06": -4.94, "DD-PBE0": -5.0, "r²SCAN": -4.7, "PBEsol": -4.78}, "η_in_HSE06": 0.54}, {"nucleus": "¹⁷O", "count": 1, "place_Å": "0.76 -2.34 -0.32", "from_the_nearest_atom_with_the_most_spin_Å": 1.97, "neighbours": "1 Si at 1.59 Å and 1 Sn at 1.97 Å", "spin_on_each_atom": {"HSE06": 0.029, "DD-PBE0": 0.027, "r²SCAN": 0.029, "PBEsol": 0.034}, "spin_in_its_sphere_in_HSE06": {"s": 0.006, "p": 0.019}, "isotropic_a_MHz": {"HSE06": -52.8, "DD-PBE0": -50.4, "r²SCAN": -52.2, "PBEsol": -57.6}, "core's_part_of_a_in_HSE06_MHz": 2.15, "axial_b_MHz": {"HSE06": -4.31, "DD-PBE0": -4.08, "r²SCAN": -4.25, "PBEsol": -4.67}, "principal_values_in_HSE06_MHz": [-61.4, -48.6, -48.5], "axis_of_b_in_HSE06": "-0.24 0.76 0.60", "quadrupole_coupling_eQVzz/h_MHz": {"HSE06": -5.41, "DD-PBE0": -5.47, "r²SCAN": -5.13, "PBEsol": -5.21}, "η_in_HSE06": 0.38}, {"nucleus": "¹⁷O", "count": 1, "place_Å": "0.21 1.37 3.41", "from_the_nearest_atom_with_the_most_spin_Å": 3.33, "neighbours": "2 Si at 1.61 to 1.62 Å", "spin_on_each_atom": {"HSE06": 0.035, "DD-PBE0": 0.036, "r²SCAN": 0.035, "PBEsol": 0.034}, "spin_in_its_sphere_in_HSE06": {"s": 0.002, "p": 0.008}, "isotropic_a_MHz": {"HSE06": -17.8, "DD-PBE0": -18.1, "r²SCAN": -21.0, "PBEsol": -17.9}, "core's_part_of_a_in_HSE06_MHz": 1.1, "axial_b_MHz": {"HSE06": -1.94, "DD-PBE0": -1.99, "r²SCAN": -2.27, "PBEsol": -1.83}, "principal_values_in_HSE06_MHz": [-21.7, -15.9, -15.8], "axis_of_b_in_HSE06": "0.02 0.64 0.76", "quadrupole_coupling_eQVzz/h_MHz": {"HSE06": -5.44, "DD-PBE0": -5.54, "r²SCAN": -5.21, "PBEsol": -5.16}, "η_in_HSE06": 0.25}, {"nucleus": "²⁹Si", "count": 1, "place_Å": "1.74 -3.48 -0.83", "from_the_nearest_atom_with_the_most_spin_Å": 3.34, "neighbours": "4 O at 1.59 to 1.63 Å", "spin_on_each_atom": {"HSE06": 0.004, "DD-PBE0": 0.004, "r²SCAN": 0.004, "PBEsol": 0.005}, "spin_in_its_sphere_in_HSE06": {"s": 0.002, "p": 0.002, "d": 0.001}, "isotropic_a_MHz": {"HSE06": -18.4, "DD-PBE0": -16.3, "r²SCAN": -18.7, "PBEsol": -22.2}, "axial_b_MHz": {"HSE06": -1.12, "DD-PBE0": -1.07, "r²SCAN": -1.09, "PBEsol": -1.19}, "principal_values_in_HSE06_MHz": [-20.6, -17.3, -17.2], "axis_of_b_in_HSE06": "0.70 -0.66 -0.26"}], "agreement_between_methods": {"about": "Each is against HSE06. The overlap is 1 − Σ|s − s′|/Σ(|s| + |s′|) over all atoms, and is 1 where their spins are the same. The counts and the mean are over the shells above that have a principal value of 5 MHz or more in HSE06, and the mean is of the changes' sizes, in the principal value whose axis lies nearest to that of HSE06's largest.", "DD-PBE0": {"overlap_of_the_atoms'_spins": 0.98, "shells_with_the_same_sign_of_a": "8 of 8", "same_strongest_shell": true, "mean_change_in_the_largest_principal_value_percent": 18}, "r²SCAN": {"overlap_of_the_atoms'_spins": 0.99, "shells_with_the_same_sign_of_a": "7 of 8", "same_strongest_shell": true, "mean_change_in_the_largest_principal_value_percent": 11}, "PBEsol": {"overlap_of_the_atoms'_spins": 0.96, "shells_with_the_same_sign_of_a": "7 of 8", "same_strongest_shell": true, "mean_change_in_the_largest_principal_value_percent": 28}}, "host_crystal": {"space_group": "P3_221", "primitive_cell_Å": ["4.9192 0.0000 0.0000", "-2.4596 4.2602 0.0000", "0.0000 0.0000 5.4160"], "supercell_matrix": [[-2, 1, 0], [-2, -3, 0], [2, 1, 2]], "nearest_image_Å": 13}, "run_times": ["a rough start in PBEsol or PBEsol+U, an HSE06 relaxation, and the couplings in HSE06 and then in the three other methods, in VASP (144 atoms): 6,417 s on 16 vCPUs (Intel Xeon)."]}